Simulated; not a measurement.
{"formula": "Co2Ni5Pd", "space_group": "Immm", "property": "relaxed structure and formation energy", "method": {"name": "r²SCAN", "program": "dft", "known_error": "On magnetic metals in our tests, it missed measured formation enthalpies by 0.08 eV per atom and volumes by 2% on average. Its competing phases and elements may have used any of our builds. Put on one zero, their energies agreed within 0.13 meV per atom in nine of ten, but about one magnetic run in fifty ended in another state."}, "notes": ["A learned potential took the relaxation's first steps, and DFT finished it. No distortion of lower symmetry was looked for, except any that an order of spins or orbitals brings, so the crystal may be unstable against one.", "The hull is built from a list of measured and predicted phases of these elements, in the same method. Most of those were relaxed by a learned potential and then loosely by DFT, which in a few left the potential's cell as it was.", "In our tests the cohesive energies of 22 transition metals missed by 0.4 eV per atom on average, and a compound carries its elements' errors in proportion.", "The states at the Fermi level are averaged over about 0.1 eV.", "A label such as Ni1 counts that element's sites, in the structure's order.", "The formation energy is relative to ferromagnetic fcc Co (lower in r²SCAN than its usual form), ferromagnetic fcc Ni and fcc Pd (ferromagnetic in r²SCAN, unlike the real metal; the moments lower that metal by about 10 meV per Pd atom).", "Our list of phases has no other structure of this formula, so none was compared.", "r²SCAN puts the magnetic metals Cr, Fe and Co too low in energy beside many of their compounds, so one that has been made can seem unstable, most of all where that element is among its competing phases. In our tests, the formation energies of CoSb, Co₂P, Zr₂Co, HfCo₂, FeGe, FeSi and Cr₃Si lay about 0.1 to 0.2 eV per atom above measured ones, but those of Pt's alloys with Cr or Fe (CrPt₃, FePt, FePt₃ and Fe₃Pt) lay about as far below.", "r²SCAN can give a metal moments that are too large, or that the real one lacks, and can choose the wrong order."], "structure": {"cell": {"a": 2.504, "b": 7.697, "c": 9.363}, "sites": [["Co", "4i", 0, 0, 0.2527], ["Ni", "2a", 0, 0, 0], ["Ni", "8l", 0, 0.2724, 0.3683], ["Pd", "2d", 0.5, 0, 0.5]], "relaxed_in": "r²SCAN", "before_relaxation": {"source": "a calculated one from the Alexandria database", "space_group": "Immm", "cell": {"a": 2.527, "b": 7.789, "c": 9.459}, "sites": [["Co", "4i", 0, 0, 0.2538], ["Ni", "2a", 0, 0, 0], ["Ni", "8l", 0, 0.2739, 0.3673], ["Pd", "2d", 0.5, 0, 0.5]]}}, "values": {"formation_energy_eV_per_atom": 0.077, "energy_above_hull_meV_per_atom": 94, "cohesive_energy_eV_per_atom": 4.53, "band_gap_eV": 0.0, "states_at_fermi_level_per_eV_per_atom": 1.07, "unenhanced_sommerfeld_coefficient_mJ_per_K2_per_mol_of_atoms": 2.51, "density_g_per_cm3": 9.53, "volume_Å3_per_atom": 11.28, "magnetic_order": "ferromagnetic", "kind_of_order_is_decided_in_this_method": true, "net_moment_μB_per_formula_unit": 7.72, "dimensions_of_bonding": 3, "is_polar": false, "nearest_neighbours_Å": {"Co–Ni": 2.36, "Pd–Pd": 2.5}, "neighbours": {"Co": "7 Ni (2 at 2.36, 1 at 2.37 and 4 at 2.43 Å), 2 Co at 2.50 Å and 2 Pd at 2.63 Å", "Ni1": "2 Co at 2.37 Å and 10 Ni (8 at 2.48 and 2 at 2.50 Å) [cuboctahedron]", "Ni2": "3 Co (1 at 2.36 and 2 at 2.43 Å), 7 Ni at 2.47 to 2.57 Å and 2 Pd at 2.74 Å [anticuboctahedron]", "Pd": "2 Pd at 2.50 Å, 4 Co at 2.63 Å and 8 Ni at 2.74 Å"}, "lowest_mixture_of_other_formulas": [{"formula": "CoNi8", "space_group": "I4/mmm", "share_of_atoms": 0.429, "formation_energy_eV_per_atom": -0.007, "structure_is_from": "Alexandria"}, {"formula": "CoNi", "space_group": "Pmma", "share_of_atoms": 0.405, "formation_energy_eV_per_atom": -0.024, "structure_is_from": "our own calculations"}, {"formula": "NiPd3", "space_group": "P4/mmm", "share_of_atoms": 0.167, "formation_energy_eV_per_atom": -0.023, "structure_is_by_analogy": true}], "energy_above_that_mixture_meV_per_atom": 94}, "run_times": {"relaxation_and_ground_state": ["The learned potential PET-OMat, first guess at the structure, which DFT may not use (8 atoms): 14 s on 4 vCPUs (Intel Xeon).", "r²SCAN single point, 10 runs (8 atoms): from 11 s (375 k-points, light settings) to 40 s (375 k-points, spin-polarised, light settings) on 4 vCPUs (Intel Xeon), summing to 4.0 min.", "r²SCAN single point, 13 runs (spin-polarised): from 11 s (16 atoms, 192 k-points, light settings) to 48 s (16 atoms, 270 k-points, light settings) on 16 vCPUs (Intel Xeon), summing to 7.2 min.", "r²SCAN relaxation, 4 runs (spin-polarised): from 14 s (8 atoms, 1,029 k-points, 4 steps) to 83 s (16 atoms, 224 k-points, 7 steps) on 16 vCPUs, summing to 2.8 min.", "r²SCAN single point (8 atoms, 375 k-points, spin-polarised, light settings): 84 s on 4 vCPUs (Intel Xeon).", "r²SCAN single point with band energies (8 atoms, 1,029 k-points, bands at 378 k-points, spin-polarised): 13 s on 16 vCPUs (AMD EPYC).", "Together these used 3.1 vCPU-hours."]}}